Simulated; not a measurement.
{"formula": "RbSrSbCl6", "space_group": "P312", "property": "Mössbauer parameters", "of": {"nucleus": "121Sb"}, "method": {"name": "r²SCAN+rVV10", "program": "dft", "known_error": "In our tests its isomer shifts missed 16 measured ones by 0.5 mm/s on average, and its quadrupole couplings missed 83 measured ones of various elements, three of them Sb's, by 10% in the median."}, "notes": ["The parameters are for atoms at rest. Velocities are for the γ ray of 37.13 keV. The coupling is eQVzz, for the ground level's tabulated quadrupole moment Q of −543 mb (Stone, IAEA, INDC(NDS)-0833, 2021).", "The isomer shift is against InSb, from the density at the nucleus by a straight line that is fitted to the measured shifts of 16 sites. In our tests that line put InSb itself at +0.47 mm/s, and not at zero. How well it ranks similar crystals hasn't been tested.", "Spin–orbit coupling is left out, which can move the gradients at and beside Sb. In our tests it moved some heavy elements' by next to nothing, and Bi's in Bi₂Se₃ by over half.", "The remaining notes are on the crystal's structure and ground state.", "The gap of a halide in r²SCAN+rVV10 is typically 25 to 35% too narrow, by our tests.", "With spin–orbit coupling a gap in r²SCAN+rVV10 is usually too narrow, so it needn't be nearer the real one than the gap without."], "structure": {"cell": {"a": 7.294, "c": 6.647}, "sites": [["Rb", "1a", 0, 0, 0], ["Sr", "1d", "1/3", "2/3", 0.5], ["Sb", "1f", "2/3", "1/3", 0.5], ["Cl", "6l", 0.382, 0.0225, 0.7311]], "relaxed_in": "r²SCAN+rVV10", "starting_structure": "a calculated one from the Alexandria database"}, "values": {"sites": {"Sb": {"isomer_shift_mm_per_s": -10.84, "quadrupole_coupling_mm_per_s": -0.11, "Vzz_1e21_V_per_m2": 0.24, "asymmetry": 0, "Vzz_axis": "along c"}}}, "ground_state": {"method": "r²SCAN+rVV10", "program": "dft", "energy_above_hull_meV_per_atom": 70, "magnetic_order": "none"}, "notes_on_the_results": {"notes": ["By Löwdin's projections, Sb's valence shell holds 1.96 s and 1.88 p electrons, of which the p orbital along the axis of Vzz holds 0.62 electrons, and the two across it 0.63 each on average. These counts move charge from anions to cations, so they compare only between sites with like neighbours, and to about 0.03 electron. In our tests an imbalance of under 0.2 electron followed the gradient poorly. In a few test crystals an s electron was worth about −19 mm/s of shift, and a p electron +1."]}, "run_times": {"this_property": ["r²SCAN+rVV10 single point with electric field gradients (9 atoms, 150 k-points): 29 s on 4 vCPUs (Intel Xeon).", "r²SCAN+rVV10 single point (9 atoms, 150 k-points): 26 s on 4 vCPUs (Intel Xeon).", "Together these used 3.7 vCPU-minutes."]}}